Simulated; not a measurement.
{"formula": "BeCdSn2As4", "space_group": "I-4", "property": "Seebeck coefficient against doping and temperature", "of": {"carriers": "holes"}, "method": {"name": "Boltzmann equation at a constant relaxation time, on HSE06's bands with spin–orbit coupling, as our own script fitted them to its levels and r²SCAN's", "program": "The DFT code and BoltzTraP2 26.3.1", "known_error": "In our tests on 16 doped crystals with gaps under 1 eV in r²SCAN, it missed 66 measured coefficients by 20 μV/K in the median, and nine in ten by under 70."}, "notes": ["BoltzTraP2 interpolated the bands from 207 k-points that symmetry leaves distinct, and misses further points near the edges by about 1 meV.", "Each mass is that of one parabolic band with as many holes and the same conductivity or Seebeck coefficient. Those are of the holes alone, and count the undoped crystal's own among them.", "The values without an axis are for grains of all orientations side by side.", "While one sign of carrier conducts, the coefficient depends on how the relaxation time changes with energy, and not on its length. The second set of values has scattering in proportion to the density of states, which in doped crystals missed measurements by more, nearly always falling short, and sometimes had the wrong sign.", "Doping only moves the Fermi level in the static crystal's bands, which is crude at 10²¹ per cm³. Phonon drag and polarons are left out, and whether the crystal can be so doped or so heated isn't calculated.", "The remaining notes are on the crystal's structure and ground state.", "With spin–orbit coupling a gap in r²SCAN+rVV10 is usually too narrow, so it needn't be nearer the real one than the gap without."], "caution": "Some of these results are doubtful; see the notes after them.", "structure": {"cell": {"a": 5.817, "c": 11.733}, "sites": [["Be", "2a", 0, 0, 0], ["Cd", "2c", 0, 0.5, 0.25], ["Sn", "2b", 0, 0, 0.5], ["Sn", "2d", 0, 0.5, 0.75], ["As", "8g", 0.2238, 0.2248, 0.8854]], "relaxed_in": "r²SCAN+rVV10", "starting_structure": "a calculated one from the Open Quantum Materials Database"}, "values": {"net_doping_per_cm3": [1e+18, 1e+19, 1e+20, 1e+21], "seebeck_coefficient_microvolt_per_K": {"300 K": [354, 200, 95, 37], "600 K": [520, 330, 172, 72], "900 K": [538, 411, 233, 104]}, "seebeck_coefficient_with_scattering_by_density_of_states_microvolt_per_K": {"300 K": [219, 72, 41, 15], "600 K": [370, 189, 80, 30], "900 K": [141, 269, 124, 44]}, "seebeck_coefficient_by_axis_microvolt_per_K": {"a": {"300 K": [344, 194, 95, 37], "600 K": [514, 326, 170, 73], "900 K": [529, 408, 231, 104]}, "c": {"300 K": [386, 218, 96, 37], "600 K": [533, 341, 176, 72], "900 K": [561, 419, 238, 102]}}, "conductivity_over_relaxation_time_1e18_per_ohm_m_s": {"300 K": [0.088, 0.75, 6.3, 53], "600 K": [0.068, 0.66, 6.1, 52], "900 K": [0.065, 0.61, 5.8, 52]}, "conductivity_over_relaxation_time_by_axis_1e18_per_ohm_m_s": {"a": {"300 K": [0.1, 0.83, 6.7, 54], "600 K": [0.073, 0.71, 6.4, 54], "900 K": [0.069, 0.64, 6.1, 53]}, "c": {"300 K": [0.062, 0.6, 5.6, 50], "600 K": [0.057, 0.56, 5.4, 50], "900 K": [0.057, 0.54, 5.3, 48]}}, "undoped_seebeck_coefficient_microvolt_per_K": {"600 K": -396, "900 K": -234}, "undoped_seebeck_coefficient_with_scattering_by_density_of_states_microvolt_per_K": {"600 K": -633, "900 K": -417}, "undoped_seebeck_coefficient_by_axis_microvolt_per_K": {"a": {"600 K": -411, "900 K": -265}, "c": {"600 K": -351, "900 K": -141}}, "undoped_conductivity_over_relaxation_time_1e18_per_ohm_m_s": {"600 K": 0.0012, "900 K": 0.031}, "undoped_conductivity_over_relaxation_time_by_axis_1e18_per_ohm_m_s": {"a": {"600 K": 0.0013, "900 K": 0.035}, "c": {"600 K": 0.0009, "900 K": 0.023}}, "undoped_carriers_of_each_sign_per_cm3": {"600 K": 3900000000000000.0, "900 K": 1.4e+17}, "fermi_level_below_the_valence_band_top_eV": {"300 K": [-0.03, 0.04, 0.16, 0.43], "600 K": [-0.15, -0.02, 0.13, 0.42], "900 K": [-0.3, -0.12, 0.08, 0.4]}, "conductivity_mass_in_electron_masses": {"300 K": [0.32, 0.37, 0.45, 0.53], "600 K": [0.42, 0.43, 0.47, 0.54], "900 K": [0.46, 0.46, 0.49, 0.55]}, "seebeck_mass_in_electron_masses": {"300 K": [0.34, 0.45, 0.73, 1.2], "600 K": [0.61, 0.65, 0.81, 1.2], "900 K": [0.8, 0.82, 0.91, 1.2]}, "highest_power_factor_over_relaxation_time_1e10_W_per_m_K2_s": {"300 K": 7.2, "600 K": 27, "900 K": 55}, "doping_at_that_power_factor_per_cm3": {"300 K": 1e+21, "600 K": 1e+21, "900 K": 1e+21}, "seebeck_coefficient_at_that_power_factor_microvolt_per_K": {"300 K": 37, "600 K": 72, "900 K": 104}, "with_a_coefficient_of_at_least_100_microvolt_per_K": {"highest_power_factor_over_relaxation_time_1e10_W_per_m_K2_s": {"300 K": 5.6, "600 K": 24}, "doping_at_that_power_factor_per_cm3": {"300 K": 9e+19, "600 K": 4e+20}, "seebeck_coefficient_at_that_power_factor_microvolt_per_K": {"300 K": 102, "600 K": 101}}, "gap_of_these_bands_eV": 0.77}, "ground_state": {"method": "r²SCAN+rVV10", "program": "dft", "energy_above_hull_meV_per_atom": 22, "magnetic_order": "none"}, "notes_on_the_results": {"notes": ["The bands are r²SCAN's, corrected by a fit to HSE06's own levels at 44 k-points. Near the edges the fit misses a point that is left out of it by about 1 meV, on average.", "The bands have a gap of 0.77 eV, against a gap of 0.41 eV in r²SCAN with spin–orbit coupling. HSE06 was made self-consistent on a thin k-mesh, which can widen a narrow gap by about 0.05 eV.", "Within 0.3 eV of their top, the valence bands have maxima at Γ (one valley) and at Γ (one valley, 0.11 eV lower).", "The undoped crystal's own electrons and holes change the coefficient by 10 μV/K or more up to 10¹⁸ per cm³ at 900 K, and the second set's often at heavier doping and lower temperature too. Those values hang on the gap, and on giving electrons and holes the same relaxation time.", "The undoped values hang on the gap, and the coefficient above all on the assumption that electrons and holes have the same relaxation time. At 600 K they hold only for a perfect crystal, since a real one's defects can outnumber so few carriers. At 300 K the gap is too wide for the sums to give them.", "The highest power factor is sought among the dopings of 10¹⁷ to 10²¹ per cm³ that give the coefficient the carriers' own sign, and leave the Fermi level within 0.5 eV of the gap. At 300, 600 and 900 K it is still rising at one of those limits. At 300 and 600 K its coefficient is under 100 μV/K in size, so the carriers' own conduction of heat would leave a poor thermoelectric.", "The remaining notes are on the crystal's structure and ground state.", "In r²SCAN+rVV10, a gap as narrow as this crystal's is often half the real one, or less."]}, "run_times": {"this_property": ["r²SCAN single point, 2 runs (8 atoms): 9 s (4×4×4 k-mesh) and 15 s (200 k-points) on 4 vCPUs (AMD EPYC).", "r²SCAN single point with band energies, 2 runs (8 atoms, 128 k-points): 10 s (bands at 3 k-points) and 24 s (bands at 97 k-points) on 4 vCPUs (AMD EPYC).", "r²SCAN+SOC single point with band energies, 5 runs (8 atoms, 5×5×5 k-mesh): from 10 s (bands at 5 k-points) to 37 s (bands at 120 k-points) on 16 vCPUs (AMD EPYC), summing to 98 s.", "Gaussian-process model of a hybrid's correction to the bands, 3 runs: 1 to 2 s each on 4 vCPUs (Intel Xeon), summing to 4 s.", "HSE06+SOC single point with band energies, 2 runs (8 atoms, 16 k-points, light settings): 2.3 min (bands at 17 k-points) and 2.4 min (bands at 22 k-points) on 16 vCPUs (AMD EPYC).", "BoltzTraP2, band interpolation and Boltzmann transport (8 atoms, 14 bands, 207 irreducible k-points): 12 s on 4 vCPUs (Intel Xeon).", "BoltzTraP2, band interpolation and search for valleys (8 atoms, 14 bands, 207 irreducible k-points): 10 s on 4 vCPUs (Intel Xeon).", "Together these used 1.8 vCPU-hours."]}}